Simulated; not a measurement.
{"material": "amorphous Hf₉₀Nb₁₀ oxide", "nominal_atomic_percent": {"Hf": 29.51, "Nb": 3.28, "O": 67.21}, "how_its_cells_were_made": "The learned potential PET-MAD-S 1.6 cooled 6 melts of about 100 atoms (starting temperature 4100 to 4400 K) at 91 to 96 K/ps, with its pressure corrected to DFT's, to 45% of their starting temperature, and then to 300 K in a few ps. VASP, in r²SCAN+rVV10 without spin, then relaxed each glass's atoms and volume at 0 K. Springs kept the hot anions from pairing. So fast a quench leaves more disorder than a real glass has, and the composition may really crystallise or unmix.", "cell": "Number 6 of 6. One cell's values scatter about the glass's.", "atoms_in_the_cell": {"Hf": 29, "Nb": 4, "O": 68}, "structure": {"method": "A learned potential's quench, last relaxed in r²SCAN+rVV10 by our DFT code.", "cubic_cell_side_angstrom": 10.664, "positions_angstrom": {"Hf": [[4.57, 8.01, 9.81], [2.62, 2.84, 2.0], [4.42, 5.71, 1.96], [1.21, 8.24, 4.73], [4.97, 4.7, 8.71], [9.76, 8.01, 0.8], [7.96, 0.33, 2.03], [6.89, 7.54, 6.68], [7.3, 9.86, 9.29], [10.13, 8.65, 8.2], [2.97, 9.6, 1.56], [4.22, 9.44, 6.9], [9.03, 5.27, 8.68], [7.34, 4.02, 6.06], [9.09, 6.36, 3.6], [1.62, 6.25, 0.28], [4.61, 1.14, 9.82], [9.18, 2.97, 3.75], [7.52, 2.51, 8.98], [5.92, 8.15, 3.58], [7.02, 6.33, 0.38], [1.7, 6.75, 7.82], [1.75, 3.49, 8.78], [10.29, 3.44, 0.75], [4.25, 5.7, 5.54], [4.03, 2.2, 6.81], [0.46, 0.32, 2.64], [1.17, 0.2, 6.59], [5.9, 2.85, 1.67]], "Nb": [[1.11, 4.71, 5.31], [10.49, 0.59, 9.95], [8.93, 9.99, 4.99], [4.28, 0.6, 4.11]], "O": [[8.68, 3.58, 10.29], [5.73, 8.91, 8.13], [2.52, 5.01, 1.57], [5.98, 3.18, 7.54], [9.75, 10.39, 6.69], [3.27, 8.12, 8.23], [7.33, 7.06, 4.58], [4.36, 3.75, 2.6], [1.71, 2.99, 0.25], [4.27, 6.62, 3.7], [1.25, 10.51, 0.68], [0.17, 2.25, 9.23], [7.45, 9.43, 5.85], [0.59, 2.43, 2.55], [6.57, 8.18, 10.28], [7.88, 2.38, 5.16], [6.97, 5.13, 9.28], [8.66, 3.52, 7.66], [0.49, 10.37, 4.67], [3.7, 0.44, 8.01], [8.86, 6.68, 10.17], [1.58, 8.94, 2.88], [7.28, 9.68, 3.35], [5.72, 4.54, 5.07], [5.73, 7.33, 1.8], [6.24, 0.81, 8.65], [8.19, 8.44, 8.0], [0.82, 10.37, 8.57], [0.95, 8.63, 6.77], [8.64, 4.75, 4.63], [2.73, 9.86, 5.54], [0.28, 4.86, 9.96], [8.7, 0.85, 9.08], [5.63, 1.31, 3.11], [5.92, 2.83, 10.28], [7.8, 2.4, 2.24], [3.13, 7.65, 0.75], [1.05, 4.74, 7.25], [4.9, 6.02, 10.39], [9.6, 9.65, 1.98], [0.37, 6.24, 4.4], [9.76, 1.3, 0.97], [2.69, 4.52, 4.51], [0.36, 6.84, 1.67], [6.35, 4.84, 1.62], [9.39, 9.46, 10.01], [2.36, 6.74, 5.9], [2.69, 5.48, 9.16], [4.36, 9.52, 3.08], [4.07, 1.8, 0.98], [9.28, 0.84, 3.68], [5.1, 8.06, 5.6], [2.59, 0.74, 2.79], [9.73, 8.28, 4.55], [1.89, 2.05, 7.15], [0.17, 3.18, 5.0], [4.17, 9.88, 10.53], [9.62, 4.54, 2.31], [3.68, 4.24, 6.98], [3.7, 2.83, 8.99], [0.8, 7.72, 9.69], [10.3, 6.69, 7.74], [3.4, 2.07, 4.89], [5.1, 0.42, 5.83], [7.96, 5.88, 6.98], [6.83, 0.17, 0.44], [5.27, 6.21, 7.39], [8.31, 7.14, 1.92]]}}, "density": {"method": "The volume that VASP's r²SCAN+rVV10 gave after the learned potential's quench.", "known_error": "It was 4% from the measured density (root mean square) in 45 oxide glasses and dense films.", "g_per_cm3": 9.09}, "thermal_conductivity": {"method": "Calculated by the harmonic theory of Allen and Feldman, in r²SCAN+rVV10 without spin, by our plane-wave PAW DFT code. That relaxed the cell's atoms again at its volume, to 0.003 eV/Å, and found its force constants by perturbation theory, at 500 eV and Γ. They were interpolated to 4×4×4 wavevectors, with the long-ranged forces of the Born charges. A mode's diffusivity sums its couplings to the others by the heat flux, and we gave that sum's delta function a Gaussian's standard deviation of 1.1 meV, which is four spacings of the lower half of the modes. The modes have Bose–Einstein statistics, and the structure is frozen at every temperature. Anharmonicity, the long free paths of sound waves, any electrons' heat and a film's interfaces are left out.", "known_error": "It usually reads low, and it failed its check on films. For about 55 bulk oxide glasses at room temperature, it gave a median 0.8 of the measured value, and 0.65 to 1.1 for eight in ten. About a quarter of those were measured as diffusivities, which we multiplied by our own heat capacities. For 19 oxide and nitride films the median was 0.8 too, but that range was 0.5 to 1.6, and it predicted the changes between one laboratory's films no better than assuming none. In–Zn and In–Ga–Zn oxides read 0.45 to 0.75, and no oxide of Hf or Zr could be checked. Other temperatures are nearly unchecked, and the cold values can be much lower still, as Si₃N₄'s was at 100 K.", "at_300_k_w_per_m_k": 0.877, "along_x_y_and_z_at_300_k_w_per_m_k": [0.896, 0.881, 0.855], "by_temperature_w_per_m_k": {"100 K": 0.413, "150 K": 0.579, "200 K": 0.71, "250 K": 0.807, "300 K": 0.877, "400 K": 0.967, "500 K": 1.02, "600 K": 1.05}}, "dielectric_response": {"method": "Perturbation theory in r²SCAN+rVV10 by our DFT code, on a shifted 2×2×2 mesh, with the ions' part from the harmonic modes at Γ. One soft mode can dominate that part in a cell.", "known_error": "These weren't themselves checked against measurements. In 356 oxide cells both constants were a median 2% above those of a method in VASP, whose static constant erred by about 25% against measured oxides. That one was 1.6 to 1.8 times too high for five of nine films with much La or Zr, and only 0.4 to 0.6 of the four highest measured constants, those of Nb₂O₅, SrTa₂O₆, LaLuO₃ and a bismuth borate.", "electronic_dielectric_constant": 4.58, "static_dielectric_constant": 22.2, "mean_born_charges_e": {"Hf": 5.07, "Nb": 5.62, "O": -2.49}}, "run_times": ["r²SCAN+rVV10 relaxation, perturbation theory with a field and Allen–Feldman sums in our DFT code (101 atoms): 807 s on 16 vCPUs (AMD EPYC)."]}